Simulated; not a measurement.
{"formula": "Ni3In7", "space_group": "Im-3m", "property": "relaxed structure and formation energy", "method": {"name": "r²SCAN", "program": "dft", "known_error": "On alloys and other crystals with few anions or none in our tests, it missed measured formation enthalpies by 0.05 eV per atom and volumes by 1.5% on average. Its competing phases and elements may have used any of our builds. Put on one zero, their energies agreed within 0.13 meV per atom in nine of ten, but about one magnetic run in fifty ended in another state."}, "notes": ["A learned potential took the relaxation's first steps, and DFT finished it. No distortion of lower symmetry was looked for, except any that an order of spins or orbitals brings, so the crystal may be unstable against one.", "The hull is built from a list of measured and predicted phases of these elements, in the same method. Most of those were relaxed by a learned potential and then loosely by DFT, which in a few left the potential's cell as it was.", "In our tests the cohesive energies of 22 transition metals missed by 0.4 eV per atom on average, and a compound carries its elements' errors in proportion.", "The states at the Fermi level are averaged over about 0.1 eV.", "A label such as In1 counts that element's sites, in the structure's order.", "The formation energy is relative to ferromagnetic fcc Ni and tetragonal In.", "Our list of phases has no other structure of this formula, so none was compared.", "The relaxed crystal is itself among the listed phases, one from the Materials Project."], "values": {"formation_energy_eV_per_atom": -0.183, "energy_above_hull_meV_per_atom": 0, "cohesive_energy_eV_per_atom": 3.26, "band_gap_eV": 0.0, "states_at_fermi_level_per_eV_per_atom": 0.21, "unenhanced_sommerfeld_coefficient_mJ_per_K2_per_mol_of_atoms": 0.5, "density_g_per_cm3": 8.39, "volume_Å3_per_atom": 19.39, "magnetic_order": "none", "dimensions_of_bonding": 3, "is_polar": false, "nearest_neighbours_Å": {"Ni–In": 2.65, "Ni–Ni": 2.65}, "neighbours": {"Ni": "1 Ni at 2.65 Å and 8 In (4 at 2.65 and 4 at 2.75 Å)", "In1": "4 Ni at 2.65 Å and 4 In at 3.25 Å", "In2": "3 Ni at 2.75 Å and 4 In (1 at 2.85 and 3 at 2.95 Å)"}, "lowest_mixture_of_other_formulas": [{"formula": "Ni2In3", "space_group": "P-3m1", "share_of_atoms": 0.75, "formation_energy_eV_per_atom": -0.223, "structure_is_from": "the Materials Project"}, {"formula": "In", "share_of_atoms": 0.25}], "energy_above_that_mixture_meV_per_atom": -15}, "measured": ["Measured: formation enthalpy -176.9 kJ/mol (298.15 K, experimental value quoted from Schmid)."], "structure": {"cell": {"a": 9.188}, "sites": [["Ni", "12e", 0.3559, 0, 0], ["In", "12d", 0.25, 0, 0.5], ["In", "16f", 0.1606, 0.1606, 0.1606]], "relaxed_in": "r²SCAN", "before_relaxation": {"source": "a calculated one from the Materials Project", "space_group": "Im-3m", "cell": {"a": 9.194}, "sites": [["Ni", "12e", 0.3556, 0, 0], ["In", "12d", 0.25, 0, 0.5], ["In", "16f", 0.1606, 0.1606, 0.1606]]}}, "notes_on_the_results": {"notes": ["No lower state came from starting with parallel spins.", "Its electrons could fill whole bands, but these overlap the next by at least 1.85 eV."]}, "run_times": {"relaxation_and_ground_state": ["The learned potential PET-OMat, first guess at the structure, which DFT may not use (20 atoms): 11 s on 4 vCPUs (AMD EPYC).", "r²SCAN single point, 3 runs (20 atoms, spin-polarised): from 19 s to 24 s (both of those: 5×5×5 k-mesh, light settings) on 4 vCPUs, summing to 65 s.", "r²SCAN single point (20 atoms, 5×5×5 k-mesh, light settings): 3 s on one H100 GPU.", "r²SCAN single point (20 atoms, 7×7×7 k-mesh): 13 s on 16 vCPUs (Intel Xeon).", "r²SCAN relaxation (20 atoms, 5×5×5 k-mesh, 5 steps): 46 s on 4 vCPUs (Intel Xeon Platinum 8259CL).", "r²SCAN single point with band energies (20 atoms, 5×5×5 k-mesh, bands at 39 k-points): 35 s on 4 vCPUs (AMD EPYC).", "Together these used 14 vCPU-minutes and 3 s of an H100."]}}